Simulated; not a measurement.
{"formula": "Lu3Pd5", "space_group": "Cmcm", "property": "plasma frequency and Fermi velocity", "method": {"name": "r²SCAN", "program": "The DFT code and BoltzTraP2 26.3.1", "known_error": "In our tests on 28 metals, its plasma frequencies missed the measured ones by 13% in the median and were mostly too high, most of all in the magnets Fe and FeSn, at 1.7 and 2.6 times the measured."}, "notes": ["BoltzTraP2 interpolated the bands from 832 irreducible k-points. The sums over the Fermi surface are at 300 K, without spin–orbit coupling. The plasma frequency is Drude's, unscreened. All electrons are taken to have one mean free path λ, which isn't calculated. Correlations that make electrons heavier are left out."], "structure": {"cell": {"a": 9.029, "b": 7.015, "c": 9.357}, "sites": [["Lu", "4c", 0, 0.1084, 0.25], ["Lu", "8e", 0.2951, 0, 0], ["Pd", "4c", 0, 0.5055, 0.25], ["Pd", "8f", 0, 0.1935, 0.5423], ["Pd", "8g", 0.2247, 0.7739, 0.25]], "relaxed_in": "r²SCAN", "starting_structure": "a calculated one from the Open Quantum Materials Database"}, "values": {"plasma_frequency_eV": 3.83, "rms_fermi_velocity_1e5_m_per_s": 5.77, "resistivity_times_mean_free_path_1e-16_ohm_m2": 20.6, "lowest_plasma_frequency_eV": 3.03, "highest_plasma_frequency_eV": 4.5, "resistivity_times_mean_free_path_along_best_axis_1e-16_ohm_m2": 15.4, "resistivity_times_mean_free_path_along_worst_axis_1e-16_ohm_m2": 30.5}, "ground_state": {"method": "r²SCAN", "program": "dft", "energy_above_hull_meV_per_atom": 0, "magnetic_order": "none"}, "notes_on_the_results": {"notes": ["The plasma frequency is 4.50 eV along c, 3.83 along a and 3.03 along b, with a root mean square of 3.83. On their own k-mesh, these sums have 0.31 states per eV and atom at the Fermi level.", "The resistivity times λ is 15.4 × 10⁻¹⁶ Ω m² along c, 20.8 along a and 30.5 along b, with a harmonic mean of 20.6."]}, "run_times": {"this_property": ["r²SCAN single point with band energies, 8 runs (16 atoms, 144 k-points): from 23 s (bands at 55 k-points) to 61 s (bands at 320 k-points) on 16 vCPUs (AMD EPYC), summing to 6.4 min.", "BoltzTraP2, band interpolation and Boltzmann transport, 4 runs (16 atoms, 7 bands): from 5 s (55 irreducible k-points) to 6 s (832 irreducible k-points) on 4 vCPUs (AMD EPYC), summing to 21 s.", "Together these used 1.7 vCPU-hours."]}}